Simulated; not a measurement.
{"formula": "Ba3Sc2(PO4)4", "space_group": "P2_1/c", "property": "relaxed structure and formation energy", "method": {"name": "r²SCAN", "program": "dft", "known_error": "On oxides and halides in our tests, it missed measured formation enthalpies by 0.07 eV per atom and volumes by 1% on average. Its competing phases and elements may have used any of our builds. Put on one zero, their energies agreed within 0.13 meV per atom in nine of ten, but about one magnetic run in fifty ended in another state."}, "notes": ["A learned potential took the relaxation's first steps, and DFT finished it. No distortion of lower symmetry was looked for, except any that an order of spins or orbitals brings, so the crystal may be unstable against one.", "The hull is built from a list of measured and predicted phases of these elements, in the same method. Most of those were relaxed by a learned potential and then loosely by DFT, which in a few left the potential's cell as it was.", "In our tests the cohesive energies of 22 transition metals missed by 0.4 eV per atom on average, and a compound carries its elements' errors in proportion.", "A label such as Ba1 counts that element's sites, in the structure's order.", "The formation energy is relative to bcc Ba, hcp Sc (ferromagnetic in r²SCAN, unlike the real metal; the moments lower that metal by about 40 meV per Sc atom), black P (measured enthalpies usually start from red P or else from white P, which lies higher) and O₂ molecules.", "Our list of phases has no other structure of this formula, so none was compared.", "The gap in r²SCAN is typically 20 to 30% too narrow, by our tests."], "values": {"formation_energy_eV_per_atom": -3.162, "energy_above_hull_meV_per_atom": 0, "cohesive_energy_eV_per_atom": 6.09, "band_gap_eV": 5.46, "gap_is_direct": true, "least_direct_gap_eV": 5.46, "density_g_per_cm3": 4.11, "volume_Å3_per_atom": 14.25, "magnetic_order": "none", "dimensions_of_bonding": 3, "is_polar": false, "nearest_neighbours_Å": {"P–O": 1.53, "Sc–O": 2.07, "Ba–O": 2.61}, "neighbours": {"Ba1": "10 O at 2.71 to 2.94 Å", "Ba2": "9 O (8 at 2.61 to 3.10 and 1 at 3.60 Å) [2 more O at 3.82 to 3.86 Å]", "Sc": "6 O at 2.07 to 2.14 Å [ScO₆ octahedron, angles 82 to 98°]", "P1 and P2": "4 O at 1.53 to 1.56 Å", "O1": "1 P at 1.55 Å, 1 Sc at 2.14 Å (P–O–Sc 139°) and 2 Ba at 2.71 and 3.06 Å", "O2": "1 P at 1.55 Å, 1 Sc at 2.13 Å (P–O–Sc 132°) and 2 Ba at 2.82 and 3.10 Å", "O3": "1 P at 1.53 Å and 3 Ba (1 at 2.70, 1 at 2.80 and 1 at 2.94 Å)", "O4, O5 and O8": "1 P at 1.53 to 1.56 Å, 1 Sc at 2.07 to 2.10 Å (P–O–Sc 131 to 157°) and 1 Ba at 2.79 to 2.94 Å", "O6": "1 P at 1.53 Å and 2 Ba at 2.61 and 2.83 Å", "O7": "1 P at 1.54 Å, 1 Sc at 2.09 Å (P–O–Sc 142°) and 2 Ba at 3.00 and 3.60 Å"}, "shortest_distances_of_other_pairs_Å": {"Ba–P": 3.42, "Ba–Sc": 3.96}, "lowest_mixture_of_other_formulas": [{"formula": "Ba3(PO4)2", "space_group": "R-3m", "share_of_atoms": 0.52, "formation_energy_eV_per_atom": -3.151, "structure_is_from": "the Materials Project"}, {"formula": "ScPO4", "space_group": "I4_1/amd", "share_of_atoms": 0.48, "formation_energy_eV_per_atom": -3.164, "structure_is_from": "the Materials Project"}], "energy_above_that_mixture_meV_per_atom": -4}, "structure": {"cell": {"a": 8.897, "b": 9.665, "c": 9.151, "beta": 115.1}, "sites": [["Ba", "2a", 0, 0, 0], ["Ba", "4e", 0.2701, 0.1701, 0.451], ["Sc", "4e", 0.2567, 0.6251, 0.2613], ["P", "4e", 0.0345, 0.6392, 0.8563], ["P", "4e", 0.4133, 0.5861, 0.6846], ["O", "4e", 0.0459, 0.0006, 0.7254], ["O", "4e", 0.0852, 0.7123, 0.7334], ["O", "4e", 0.0911, 0.2314, 0.6175], ["O", "4e", 0.1857, 0.6016, 0.0125], ["O", "4e", 0.3081, 0.6131, 0.5038], ["O", "4e", 0.329, 0.0275, 0.2386], ["O", "4e", 0.4074, 0.0465, 0.7835], ["O", "4e", 0.4295, 0.721, 0.7831]], "relaxed_in": "r²SCAN", "before_relaxation": {"source": "a guess, made by putting other elements into another crystal's structure, and relaxing or resizing it with learned potentials", "space_group": "P2_1/c", "cell": {"a": 8.926, "b": 9.672, "c": 9.171, "beta": 115.16}, "sites": [["Ba", "2a", 0, 0, 0], ["Ba", "4e", 0.2713, 0.1694, 0.4527], ["Sc", "4e", 0.2571, 0.6267, 0.2619], ["P", "4e", 0.0322, 0.6387, 0.8559], ["P", "4e", 0.4132, 0.5849, 0.685], ["O", "4e", 0.0479, 0.0006, 0.7268], ["O", "4e", 0.0834, 0.7125, 0.7343], ["O", "4e", 0.0935, 0.2305, 0.618], ["O", "4e", 0.1826, 0.6011, 0.0124], ["O", "4e", 0.3087, 0.6128, 0.5042], ["O", "4e", 0.3282, 0.0283, 0.2388], ["O", "4e", 0.4079, 0.0441, 0.7826], ["O", "4e", 0.4296, 0.7198, 0.7836]]}}, "notes_on_the_results": {"notes": ["Through its 10 O, Ba1 shares faces with 2 Ba, edges with 2 Ba, 2 Sc and 4 P, and corners with 2 Sc and 2 P. Through its 9 O, Ba2 shares a face with 1 Ba, edges with 3 Ba, 2 Sc and 3 P, and corners with 2 Sc and 3 P. Through its 6 O, Sc shares edges with 3 Ba, and corners with 3 Ba and 6 P. Through its 4 O, P1 shares edges with 3 Ba, and corners with 2 Ba and 3 Sc. Through its 4 O, P2 shares edges with 2 Ba, and corners with 2 Ba and 3 Sc.", "The relaxed crystal is itself among the listed phases, one built by analogy with a form of Ba₃In₂P₄O₁₆.", "No moments survive from a start with parallel spins.", "The band gap is direct, at Γ."]}, "run_times": {"relaxation_and_ground_state": ["The learned potential PET-MAD, first guess at the structure, which DFT may not use (50 atoms): 17 s on 4 vCPUs (AMD EPYC).", "r²SCAN single point, 2 runs (50 atoms): 17 s (16 k-points, spin-polarised) and 28 s (60 k-points) on 16 vCPUs (AMD EPYC).", "r²SCAN relaxation (50 atoms, 16 k-points, 6 steps): 22 s on 16 vCPUs (AMD EPYC).", "r²SCAN single point with band energies, 2 runs (50 atoms, 16 k-points): 24 s (bands at 20 k-points) and 46 s (bands at 59 k-points) on 16 vCPUs (AMD EPYC).", "Together these used 38 vCPU-minutes."]}}